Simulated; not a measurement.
{"formula": "Fe3Al2Si3", "space_group": "P-1", "property": "dielectric response", "method": {"name": "r²SCAN perturbation theory, at 0 K", "program": "dft", "known_error": "In our tests against measurements, in r²SCAN, electronic permittivities over 5, in transition metals' compounds, were typically 16% too high (12 crystals), and static ones over 40 were from 6 to 130% too high, the largest worst (8, mostly measured at room temperature)."}, "notes": ["In our tests on crystals that have gaps under 1.5 eV and no Pb or Bi, the electronic permittivity was up to 40% off.", "The indices and the reflectance, at normal incidence, hold well below the gap and above the vibrations, and the polarisability is by Clausius and Mossotti's relation. A single permittivity is a mean over directions, and the single index and the reflectance follow from the mean electronic permittivity. The principal indices are listed lowest first, and the birefringence is their spread.", "Tensors have x along a and y in the plane of a and b, and a Born tensor is that of the atom at its site's listed position, with a row for each direction of the field. An element's sites are numbered in the structure's order.", "The listed frequencies are harmonic, at Γ and transverse, with each degenerate set given once. Stability away from Γ wasn't calculated.", "The remaining notes are on the crystal's structure and ground state.", "In an intermetallic compound, boride, carbide or silicide of a transition metal, the gap in r²SCAN can be too wide as well as too narrow."], "values": {"static_permittivity": 44.2, "electronic_permittivity": 23.9, "ionic_permittivity": 20.4, "refractive_index": 4.88, "principal_refractive_indices": [4.731, 4.881, 5.037], "birefringence": 0.307, "reflectance_below_the_gap": 0.436, "electronic_polarisability_Å3_per_formula_unit": 20.2, "static_permittivity_tensor": [[46.6, 3.4, -4.4], [3.4, 44.9, 0], [-4.4, 0, 41.1]], "electronic_permittivity_tensor": [[24.3, 0.3, -1.2], [0.3, 23.2, 0.7], [-1.2, 0.7, 24.0]], "born_charges_e": [{"site": "Fe1", "mean": -5.88, "tensor": [[-6.25, 0.15, 0.66], [0.19, -6.06, -0.28], [0.83, -0.77, -5.33]]}, {"site": "Fe2", "mean": -5.26, "tensor": [[-4.85, -0.08, 0.03], [0.14, -5.95, 0.29], [-0.5, 0.62, -5.0]]}, {"site": "Fe3", "mean": -5.62, "tensor": [[-5.31, 0.17, 0.05], [-0.81, -5.35, -0.11], [0.3, 0.03, -6.21]]}, {"site": "Al1", "mean": 3.2, "tensor": [[2.77, -0.08, -0.38], [0, 3.66, -0.1], [-0.34, -0.05, 3.18]]}, {"site": "Al2", "mean": 2.82, "tensor": [[2.87, 0, 0.09], [0.23, 3.1, -0.07], [-0.11, -0.13, 2.49]]}, {"site": "Si1", "mean": 4.03, "tensor": [[3.92, 0, -0.03], [0.14, 3.78, 0.43], [-0.24, 0.78, 4.4]]}, {"site": "Si2", "mean": 3.43, "tensor": [[3.23, 0.35, -0.52], [-0.02, 3.57, -0.8], [-0.25, -1.09, 3.49]]}, {"site": "Si3", "mean": 3.29, "tensor": [[3.64, -0.52, 0.1], [0.13, 3.26, 0.64], [0.31, 0.62, 2.98]]}], "infrared_active_frequencies_cm-1": [178, 188, 199, 220, 231, 246, 262, 269, 280, 305, 318, 329, 333, 353, 360, 393, 398, 403, 427, 485, 497], "permittivity_that_each_adds": [0.59, 0.88, 0.22, 4.55, 0.35, 1.64, 0.47, 1.26, 0.68, 0.25, 0.28, 1.59, 0.3, 2.26, 0.81, 1.17, 0.44, 0.84, 1.06, 0.68, 0.07], "other_optical_frequencies_cm-1": [129, 196, 211, 231, 233, 244, 252, 268, 277, 291, 293, 310, 319, 326, 346, 352, 368, 388, 408, 419, 456, 472, 492, 601], "highest_polar_longitudinal_frequency_cm-1": 522}, "structure": {"cell": {"a": 4.561, "b": 6.27, "c": 7.392, "alpha": 101.85, "beta": 106.78, "gamma": 100.58}, "sites": [["Fe", "2i", 0.0393, 0.2914, 0.4143], ["Fe", "2i", 0.1345, 0.3181, 0.0569], ["Fe", "2i", 0.3645, 0.028, 0.2328], ["Al", "2i", 0.0503, 0.6443, 0.272], ["Al", "2i", 0.4135, 0.6749, 0.0512], ["Si", "2i", 0.1802, 0.9771, 0.8876], ["Si", "2i", 0.2752, 0.0411, 0.5322], ["Si", "2i", 0.4582, 0.587, 0.6521]], "relaxed_in": "r²SCAN", "starting_structure": "a measured one from the Crystallography Open Database"}, "ground_state": {"method": "r²SCAN", "program": "dft", "energy_above_hull_meV_per_atom": 0, "magnetic_order": "none"}, "notes_on_the_results": {"notes": ["Of the 20.4 that the ions add to the mean permittivity, 4.55 comes from the vibration at 220 cm⁻¹ (kinetic energy 41% Fe, 38% Si and 21% Al), 2.26 from that at 353 cm⁻¹ (52% Si, 37% Fe and 12% Al) and 1.64 from that at 246 cm⁻¹ (53% Al, 28% Fe and 20% Si). The lowest vibration that adds 0.1 or more is at 178 cm⁻¹ (44% Si, 30% Al and 26% Fe), and adds 0.59. The polar vibrations' mean frequency, weighted by what each adds and taken over inverse squares, is 269 cm⁻¹.", "The lowest optical vibration's kinetic energy is 83% Al and 13% Si, and the highest one's 96% Si.", "The structure's symmetry forbids piezoelectricity."]}, "run_times": {"this_property": ["r²SCAN DFPT Γ-point phonons, permittivity and Born charges with their ground state (16 atoms, 240 k-points, 1,400-point k-mesh for the field's response in a reduced basis): 34 min on 16 vCPUs (AMD EPYC)."]}}